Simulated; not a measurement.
{"material": "Cu₃Au(111) on Ni₂B(101) (CuAl₂ structure)", "family": "metal films on borides", "design": {"metal": "Cu3Au(111)", "substrate": "Ni2B(101)"}, "interface": "Cu₃Au(111) on Ni₂B(101) (CuAl₂ structure)", "metal_structure": "L1₂", "model": "A clean film on a clean face, at 0 K. It is strained to a common cell with at least six of its atoms to a layer, and never to a smaller one or a multiple of that, even where the two lattices match, so it usually meets the face at many different sites. The work of adhesion is the work to part them, or twice the metal's surface energy if that is less. The contact angle follows from it by the Young–Dupré equation.", "method": "r²SCAN+rVV10 with PAW at 450 eV, in the DFT code. The learned potential PET-MAD searched for the face's reconstruction and the film's placing, and DFT relaxed the lowest that it found, with the ceramic's lower half held and the film's outer layers rigid. There is no dipole correction. Each material's crystal and surface energy, and an insulator's band edges, were calculated once beforehand, and aren't among this design's timed runs.", "check_against_measurements": {"summary": "The work of adhesion was compared with published wetting, mostly read at second hand (Samsonov 1973, Passerone 2006 and 2007, and others). Nearly all is of liquid drops, whose works were divided by 0.78, the median ratio of the liquids' measured tensions to the calculated surface energies. On 18 pairs, changes were 1.21 J/m² off, against 1.36 for predicting none. All 18 were calculated to wet fully, though 13 were measured at over 90°, perhaps on oxidised faces. Each value is then twice the metal's surface energy, whatever the substrate. With one disputed pair, Cu on TiB₂, the method is no better than predicting no change. The height is unchecked. Those pairs are all on TiB₂, ZrB₂ and HfB₂, so the other borides are unchecked, as are films of Sb, Bi and compounds.", "properties": {"work of adhesion": {"bar": "missed, with an error in a change of 1.21 J/m² where at most 0.45 was allowed, and 55% of signs right where 80% were needed", "least_change_taken_as_resolved": "1.3 J/m²"}}}, "warnings": ["The film is perfectly ordered, and none of its elements is let gather at a face. Its contact angle is only formal."], "work_of_adhesion_J_per_m2": 3.26, "work_to_part_J_per_m2": 3.35, "work_to_part_before_sides_relax_J_per_m2": 3.86, "work_to_part_by_PET_MAD_J_per_m2": 2.71, "contact_angle_degrees": 0, "metal_surface_energy_J_per_m2": 1.63, "ceramic_surface_energy_mean_of_both_faces_J_per_m2": 2.85, "first_layer_above_highest_ceramic_atom_angstrom": 1.76, "first_layer_to_nearest_ceramic_atom": {"Au–Ni": {"least_angstrom": 2.47, "mean_angstrom": 2.54}, "Au–B": {"least_angstrom": 2.38, "mean_angstrom": 2.62}, "Cu–Ni": {"least_angstrom": 2.32, "mean_angstrom": 2.43}, "Cu–B": {"least_angstrom": 2.09, "mean_angstrom": 2.59}}, "in_the_top_angstrom_of_a_cell_of_the_bare_face": "2 Ni and 1 B", "area_angstrom2": 95.4, "film_principal_strains": [0.0659, -0.0639], "angle_as_laid_between_film_shortest_in_plane_bond_and_face_shortest_repeat_degrees": 10.4, "k_mesh": [5, 2, 1], "crystals": ["Ni₂B is indexed in I4/mcm, with a = 4.919 Å, c = 4.199 Å, as DFT relaxed it. It started from the Crystallography Open Database's entry 1511265, which PET-MAD relaxed first.", "Cu₃Au is indexed in Pm-3m, with a = 3.716 Å, as DFT relaxed it. It started from the Crystallography Open Database's entry 9013496, which PET-MAD relaxed first."], "structure_relaxed_by_PET_MAD": {"cell_angstrom": [[2.978, 3.915, 0.0], [-15.444, 11.746, 0.0], [0.0, 0.0, 27.788]], "elements": ["Ni", "Ni", "Ni", "Ni", "Ni", "Ni", "B", "B", "B", "B", "B", "B", "Ni", "Ni", "Ni", "Ni", "Ni", "Ni", "Ni", "Ni", "Ni", "Ni", "Ni", "Ni", "B", "B", "B", "B", "B", "B", "Ni", "Ni", "Ni", "Ni", "Ni", "Ni", "Ni", "Ni", "Ni", "Ni", "Ni", "Ni", "B", "B", "B", "B", "B", "B", "Ni", "Ni", "Ni", "Ni", "Ni", "Ni", "Ni", "Ni", "Ni", "Ni", "Ni", "Ni", "B", "B", "B", "B", "B", "B", "Ni", "Ni", "Ni", "Ni", "Ni", "Ni", "Ni", "Ni", "Ni", "Ni", "Ni", "Ni", "B", "B", "B", "B", "B", "B", "Ni", "Ni", "Ni", "Ni", "Ni", "Ni", "Ni", "Ni", "Ni", "Ni", "Ni", "Ni", "B", "B", "B", "B", "B", "B", "Ni", "Ni", "Ni", "Ni", "Ni", "Ni", "Cu", "Cu", "Cu", "Cu", "Cu", "Cu", "Cu", "Cu", "Cu", "Cu", "Cu", "Cu", "Au", "Au", "Au", "Au", "Cu", "Cu", "Cu", "Cu", "Cu", "Cu", "Cu", "Cu", "Cu", "Cu", "Cu", "Cu", "Au", "Au", "Au", "Au", "Cu", "Cu", "Cu", "Cu", "Cu", "Cu", "Cu", "Cu", "Cu", "Cu", "Cu", "Cu", "Au", "Au", "Au", "Au", "Cu", "Cu", "Cu", "Cu", "Cu", "Cu", "Cu", "Cu", "Cu", "Cu", "Cu", "Cu", "Au", "Au", "Au", "Au"], "positions_angstrom": [[-7.997, 11.228, 5.5], [-12.06, 11.228, 5.5], [-2.849, 7.312, 5.5], [-6.912, 7.312, 5.5], [2.299, 3.397, 5.5], [-1.764, 3.397, 5.5], [-10.037, 10.737, 5.764], [-14.1, 10.737, 5.764], [-4.889, 6.822, 5.764], [-8.952, 6.822, 5.764], [0.259, 2.906, 5.764], [-3.804, 2.906, 5.764], [-9.038, 8.863, 5.913], [-10.123, 12.778, 5.913], [-3.89, 4.948, 5.913], [-4.975, 8.863, 5.913], [-14.186, 12.778, 5.913], [0.173, 4.948, 5.913], [-7.019, 9.453, 6.981], [-11.082, 9.453, 6.981], [-1.871, 5.538, 6.981], [-5.934, 5.538, 6.981], [-12.167, 13.368, 6.981], [-0.786, 1.622, 6.981], [-11.115, 11.558, 7.244], [-15.178, 11.558, 7.244], [-5.967, 7.643, 7.244], [-10.03, 7.643, 7.244], [-0.819, 3.727, 7.244], [-4.882, 3.727, 7.244], [-9.087, 11.031, 7.56], [-13.15, 11.031, 7.56], [-3.939, 7.116, 7.56], [-8.002, 7.116, 7.56], [1.209, 3.201, 7.56], [-2.854, 3.201, 7.56], [-9.09, 8.955, 8.609], [-10.175, 12.87, 8.609], [-3.942, 5.039, 8.609], [-5.027, 8.955, 8.609], [-14.238, 12.87, 8.609], [0.121, 5.039, 8.609], [-7.053, 8.454, 8.866], [-11.116, 8.454, 8.866], [-1.905, 4.539, 8.866], [-5.968, 4.539, 8.866], [-12.201, 12.37, 8.866], [-0.82, 0.624, 8.866], [-7.111, 10.546, 9.126], [-11.174, 10.546, 9.126], [-1.963, 6.631, 9.126], [-6.026, 6.631, 9.126], [-12.259, 14.461, 9.126], [-0.878, 2.716, 9.126], [-9.176, 11.125, 10.232], [-13.229, 11.109, 10.237], [-4.011, 7.2, 10.244], [-8.078, 7.185, 10.199], [1.136, 3.259, 10.204], [-2.934, 3.296, 10.238], [-8.14, 9.278, 10.432], [-12.215, 9.286, 10.484], [-2.993, 5.378, 10.495], [-7.048, 5.371, 10.482], [-13.283, 13.2, 10.49], [-1.899, 1.443, 10.444], [-10.185, 8.801, 10.725], [-11.258, 12.711, 10.752], [-5.009, 4.876, 10.749], [-6.101, 8.783, 10.732], [0.135, 0.939, 10.736], [-0.955, 4.88, 10.729], [-7.222, 10.624, 11.752], [-11.294, 10.61, 11.811], [-2.042, 6.703, 11.814], [-6.088, 6.714, 11.8], [-12.341, 14.536, 11.847], [-0.967, 2.789, 11.769], [-9.3, 10.114, 12.126], [-10.353, 14.031, 12.196], [-4.086, 6.214, 12.168], [-5.198, 10.124, 12.07], [1.054, 2.272, 12.103], [-0.019, 6.197, 12.124], [-8.209, 8.335, 12.294], [-9.355, 12.197, 12.408], [-3.066, 4.374, 12.405], [-4.099, 8.335, 12.384], [-13.314, 12.226, 12.38], [1.052, 4.384, 12.306], [-10.29, 8.823, 13.432], [-11.332, 12.871, 13.654], [-5.074, 5.042, 13.606], [-6.187, 8.909, 13.486], [0.076, 1.047, 13.501], [-1.005, 4.93, 13.397], [-10.325, 10.906, 13.722], [-11.432, 14.889, 13.697], [-5.183, 7.071, 13.62], [-6.297, 10.973, 13.549], [-0.037, 3.13, 13.566], [-1.055, 7.012, 13.707], [-8.282, 10.32, 13.85], [-12.317, 10.5, 13.94], [-3.064, 6.582, 13.947], [-7.287, 6.659, 13.83], [-13.523, 14.449, 13.933], [-1.956, 2.44, 13.908], [2.952, 6.828, 15.68], [-9.792, 13.741, 16.12], [-4.579, 12.582, 15.688], [-2.003, 7.964, 15.853], [0.209, 8.233, 15.041], [-12.133, 14.17, 15.868], [-6.916, 13.52, 15.683], [-4.407, 8.363, 15.128], [1.808, 4.637, 15.67], [-8.155, 15.657, 15.806], [-6.006, 10.585, 15.617], [-0.578, 10.147, 16.259], [-0.646, 5.632, 15.873], [-10.785, 16.238, 15.595], [-8.41, 11.591, 15.962], [-3.095, 10.406, 15.997], [0.86, 5.838, 17.934], [-9.333, 16.606, 17.918], [-6.897, 11.701, 17.991], [-1.842, 10.634, 18.216], [-1.878, 6.273, 18.081], [3.373, 5.31, 17.822], [-9.663, 12.211, 18.098], [-4.418, 11.196, 18.01], [2.262, 7.859, 17.956], [-10.893, 14.759, 18.063], [-5.455, 13.689, 17.912], [-3.223, 8.605, 17.912], [-0.384, 8.211, 17.933], [1.879, 3.339, 17.927], [-8.109, 14.136, 18.001], [-5.823, 9.179, 17.83], [1.023, 8.704, 20.142], [-12.048, 15.556, 20.142], [-6.699, 14.577, 20.142], [-4.327, 9.683, 20.142], [0.72, 4.299, 20.142], [-9.374, 15.066, 20.142], [-7.002, 10.172, 20.142], [-1.652, 9.193, 20.142], [-0.466, 6.746, 20.142], [-10.56, 17.513, 20.142], [-8.188, 12.619, 20.142], [-2.838, 11.64, 20.142], [2.209, 6.257, 20.142], [-10.862, 13.108, 20.142], [-5.513, 12.13, 20.142], [-3.14, 7.236, 20.142], [3.597, 6.746, 22.288], [-9.474, 13.598, 22.288], [-4.125, 12.619, 22.288], [-1.753, 7.725, 22.288], [0.922, 7.236, 22.288], [-12.149, 14.087, 22.288], [-6.8, 13.108, 22.288], [-4.428, 8.214, 22.288], [2.108, 4.788, 22.288], [-7.986, 15.556, 22.288], [-5.614, 10.661, 22.288], [-0.264, 9.683, 22.288], [-0.567, 5.278, 22.288], [-10.66, 16.045, 22.288], [-8.288, 11.151, 22.288], [-2.939, 10.172, 22.288]]}, "structure_relaxed_by_DFT": {"cell_angstrom": [[2.978, 3.915, 0.0], [-15.444, 11.746, 0.0], [0.0, 0.0, 27.788]], "elements": ["Ni", "Ni", "Ni", "Ni", "Ni", "Ni", "B", "B", "B", "B", "B", "B", "Ni", "Ni", "Ni", "Ni", "Ni", "Ni", "Ni", "Ni", "Ni", "Ni", "Ni", "Ni", "B", "B", "B", "B", "B", "B", "Ni", "Ni", "Ni", "Ni", "Ni", "Ni", "Ni", "Ni", "Ni", "Ni", "Ni", "Ni", "B", "B", "B", "B", "B", "B", "Ni", "Ni", "Ni", "Ni", "Ni", "Ni", "Ni", "Ni", "Ni", "Ni", "Ni", "Ni", "B", "B", "B", "B", "B", "B", "Ni", "Ni", "Ni", "Ni", "Ni", "Ni", "Ni", "Ni", "Ni", "Ni", "Ni", "Ni", "B", "B", "B", "B", "B", "B", "Ni", "Ni", "Ni", "Ni", "Ni", "Ni", "Ni", "Ni", "Ni", "Ni", "Ni", "Ni", "B", "B", "B", "B", "B", "B", "Ni", "Ni", "Ni", "Ni", "Ni", "Ni", "Cu", "Cu", "Cu", "Cu", "Cu", "Cu", "Cu", "Cu", "Cu", "Cu", "Cu", "Cu", "Au", "Au", "Au", "Au", "Cu", "Cu", "Cu", "Cu", "Cu", "Cu", "Cu", "Cu", "Cu", "Cu", "Cu", "Cu", "Au", "Au", "Au", "Au", "Cu", "Cu", "Cu", "Cu", "Cu", "Cu", "Cu", "Cu", "Cu", "Cu", "Cu", "Cu", "Au", "Au", "Au", "Au", "Cu", "Cu", "Cu", "Cu", "Cu", "Cu", "Cu", "Cu", "Cu", "Cu", "Cu", "Cu", "Au", "Au", "Au", "Au"], "positions_angstrom": [[-7.997, 11.228, 5.5], [-12.06, 11.228, 5.5], [-2.849, 7.312, 5.5], [-6.912, 7.312, 5.5], [2.299, 3.397, 5.5], [-1.764, 3.397, 5.5], [-10.037, 10.737, 5.764], [-14.1, 10.737, 5.764], [-4.889, 6.822, 5.764], [-8.952, 6.822, 5.764], [0.259, 2.906, 5.764], [-3.804, 2.906, 5.764], [-9.038, 8.863, 5.913], [-10.123, 12.778, 5.913], [-3.89, 4.948, 5.913], [-4.975, 8.863, 5.913], [-14.186, 12.778, 5.913], [0.173, 4.948, 5.913], [-7.019, 9.453, 6.981], [-11.082, 9.453, 6.981], [-1.871, 5.538, 6.981], [-5.934, 5.538, 6.981], [-12.167, 13.368, 6.981], [-0.786, 1.622, 6.981], [-11.115, 11.558, 7.244], [-15.178, 11.558, 7.244], [-5.967, 7.643, 7.244], [-10.03, 7.643, 7.244], [-0.819, 3.727, 7.244], [-4.882, 3.727, 7.244], [-9.087, 11.031, 7.56], [-13.15, 11.031, 7.56], [-3.939, 7.116, 7.56], [-8.002, 7.116, 7.56], [1.209, 3.201, 7.56], [-2.854, 3.201, 7.56], [-9.09, 8.955, 8.609], [-10.175, 12.87, 8.609], [-3.942, 5.039, 8.609], [-5.027, 8.955, 8.609], [-14.238, 12.87, 8.609], [0.121, 5.039, 8.609], [-7.053, 8.454, 8.866], [-11.116, 8.454, 8.866], [-1.905, 4.539, 8.866], [-5.968, 4.539, 8.866], [-12.201, 12.37, 8.866], [-0.82, 0.624, 8.866], [-7.111, 10.546, 9.126], [-11.174, 10.546, 9.126], [-1.963, 6.631, 9.126], [-6.026, 6.631, 9.126], [-12.259, 14.461, 9.126], [-0.878, 2.716, 9.126], [-9.182, 11.124, 10.216], [-13.232, 11.104, 10.229], [-4.014, 7.192, 10.228], [-8.078, 7.182, 10.187], [1.136, 3.26, 10.192], [-2.938, 3.289, 10.217], [-8.151, 9.278, 10.427], [-12.212, 9.286, 10.478], [-2.988, 5.372, 10.479], [-7.044, 5.36, 10.467], [-13.275, 13.191, 10.477], [-1.904, 1.443, 10.442], [-10.184, 8.792, 10.718], [-11.247, 12.695, 10.748], [-5.003, 4.863, 10.742], [-6.1, 8.774, 10.725], [0.145, 0.936, 10.732], [-0.956, 4.874, 10.723], [-7.223, 10.62, 11.722], [-11.272, 10.602, 11.801], [-2.031, 6.7, 11.804], [-6.08, 6.704, 11.775], [-12.325, 14.531, 11.816], [-0.961, 2.786, 11.74], [-9.264, 10.097, 12.079], [-10.322, 14.014, 12.142], [-4.067, 6.199, 12.124], [-5.178, 10.104, 12.029], [1.081, 2.261, 12.06], [0.003, 6.184, 12.077], [-8.194, 8.314, 12.268], [-9.318, 12.179, 12.39], [-3.037, 4.36, 12.374], [-4.08, 8.309, 12.363], [-13.286, 12.204, 12.366], [1.069, 4.369, 12.285], [-10.248, 8.794, 13.424], [-11.309, 12.847, 13.6], [-5.049, 5.008, 13.548], [-6.177, 8.87, 13.431], [0.095, 1.03, 13.447], [-0.978, 4.9, 13.363], [-10.298, 10.883, 13.664], [-11.405, 14.858, 13.641], [-5.167, 7.037, 13.583], [-6.263, 10.919, 13.46], [-0.007, 3.094, 13.494], [-1.036, 6.985, 13.645], [-8.251, 10.288, 13.822], [-12.284, 10.447, 13.911], [-3.052, 6.556, 13.912], [-7.279, 6.612, 13.789], [-13.5, 14.424, 13.888], [-1.934, 2.422, 13.87], [3.006, 6.861, 15.592], [-9.844, 13.77, 16.086], [-4.541, 12.578, 15.618], [-2.014, 7.986, 15.797], [0.2, 8.212, 14.975], [-12.171, 14.158, 15.821], [-6.848, 13.546, 15.649], [-4.408, 8.352, 15.081], [1.829, 4.68, 15.602], [-8.163, 15.654, 15.742], [-6.026, 10.626, 15.519], [-0.547, 10.134, 16.199], [-0.668, 5.66, 15.795], [-10.788, 16.203, 15.51], [-8.425, 11.676, 15.854], [-3.068, 10.399, 15.922], [0.822, 5.813, 17.875], [-9.348, 16.593, 17.848], [-6.874, 11.714, 17.874], [-1.813, 10.666, 18.126], [-1.863, 6.258, 18.009], [3.357, 5.303, 17.734], [-9.668, 12.194, 18.015], [-4.385, 11.21, 17.925], [2.241, 7.826, 17.852], [-10.927, 14.767, 17.995], [-5.44, 13.721, 17.834], [-3.195, 8.635, 17.867], [-0.379, 8.202, 17.847], [1.854, 3.336, 17.84], [-8.118, 14.122, 17.914], [-5.799, 9.198, 17.718], [1.018, 8.703, 20.041], [-12.054, 15.555, 20.041], [-6.704, 14.576, 20.041], [-4.332, 9.682, 20.041], [0.715, 4.298, 20.041], [-9.379, 15.066, 20.041], [-7.007, 10.171, 20.041], [-1.657, 9.193, 20.041], [-0.471, 6.746, 20.041], [-10.565, 17.513, 20.041], [-8.193, 12.618, 20.041], [-2.843, 11.64, 20.041], [2.204, 6.256, 20.041], [-10.868, 13.108, 20.041], [-5.518, 12.129, 20.041], [-3.146, 7.235, 20.041], [3.592, 6.746, 22.186], [-9.48, 13.597, 22.186], [-4.13, 12.618, 22.186], [-1.758, 7.724, 22.186], [0.917, 7.235, 22.186], [-12.155, 14.087, 22.186], [-6.805, 13.108, 22.186], [-4.433, 8.214, 22.186], [2.103, 4.788, 22.186], [-7.991, 15.555, 22.186], [-5.619, 10.661, 22.186], [-0.269, 9.682, 22.186], [-0.572, 5.277, 22.186], [-10.666, 16.044, 22.186], [-8.294, 11.15, 22.186], [-2.944, 10.171, 22.186]]}, "work_of_adhesion_is_capped": "The calculated work to part is larger than the metal's own work of cohesion, so the work of adhesion is the latter. The work to part is the interface's, and a margin of under about 0.1 J/m² doesn't settle which would break first.", "run_times": ["search of a film's placings with PET-MAD (172 atoms): 170 s on 16 vCPUs (AMD EPYC).", "r²SCAN+rVV10 relaxation of a slab, 5 runs (64 to 172 atoms): 115 to 1,088 s each on 16 vCPUs (AMD EPYC)."]}